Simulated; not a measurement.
{"formula": "ZrCu4Zn", "space_group": "F-43m", "property": "relaxed structure and formation energy", "method": {"name": "r²SCAN", "program": "dft", "known_error": "On alloys and other crystals with few anions or none in our tests, it missed measured formation enthalpies by 0.05 eV per atom and volumes by 1.5% on average. Its competing phases and elements may have used any of our builds. Put on one zero, their energies agreed within 0.13 meV per atom in nine of ten, but about one magnetic run in fifty ended in another state."}, "notes": ["A learned potential took the relaxation's first steps, and DFT finished it. No distortion of lower symmetry was looked for, except any that an order of spins or orbitals brings, so the crystal may be unstable against one.", "The hull is built from a list of measured and predicted phases of these elements, in the same method. Most of those were relaxed by a learned potential and then loosely by DFT, which in a few left the potential's cell as it was.", "In our tests the cohesive energies of 22 transition metals missed by 0.4 eV per atom on average, and a compound carries its elements' errors in proportion.", "The states at the Fermi level are averaged over about 0.1 eV.", "The formation energy is relative to ω-Zr (lower in r²SCAN than its usual form), fcc Cu and hcp Zn.", "Our list of phases has no other structure of this formula, so none was compared."], "structure": {"cell": {"a": 6.878}, "sites": [["Zr", "4a", 0, 0, 0], ["Cu", "16e", 0.6245, 0.6245, 0.6245], ["Zn", "4c", 0.25, 0.25, 0.25]], "relaxed_in": "r²SCAN", "before_relaxation": {"source": "a calculated one from the Alexandria database", "space_group": "F-43m", "cell": {"a": 6.96}, "sites": [["Zr", "4a", 0, 0, 0], ["Cu", "16e", 0.6245, 0.6245, 0.6245], ["Zn", "4c", 0.25, 0.25, 0.25]]}}, "values": {"formation_energy_eV_per_atom": -0.177, "energy_above_hull_meV_per_atom": 0, "cohesive_energy_eV_per_atom": 3.97, "band_gap_eV": 0.0, "states_at_fermi_level_per_eV_per_atom": 0.18, "unenhanced_sommerfeld_coefficient_mJ_per_K2_per_mol_of_atoms": 0.42, "density_g_per_cm3": 8.39, "volume_Å3_per_atom": 13.56, "magnetic_order": "none", "dimensions_of_bonding": 3, "is_polar": false, "nearest_neighbours_Å": {"Cu–Cu": 2.42, "Cu–Zn": 2.85, "Zr–Cu": 2.85}, "neighbours": {"Zr": "12 Cu at 2.85 Å and 4 Zn at 2.98 Å", "Cu": "6 Cu (3 at 2.42 and 3 at 2.44 Å), 3 Zn at 2.85 Å and 3 Zr at 2.85 Å [icosahedron]", "Zn": "12 Cu at 2.85 Å and 4 Zr at 2.98 Å"}, "lowest_mixture_of_other_formulas": [{"formula": "Zr14Cu51", "space_group": "P-6", "share_of_atoms": 0.579, "formation_energy_eV_per_atom": -0.176, "structure_is_from": "the Materials Project"}, {"formula": "Cu3Zn", "space_group": "Pm-3m", "share_of_atoms": 0.218, "formation_energy_eV_per_atom": -0.076, "structure_is_by_analogy": true}, {"formula": "Zr6Cu7Zn16", "space_group": "Fm-3m", "share_of_atoms": 0.203, "formation_energy_eV_per_atom": -0.281, "structure_is_from": "the Materials Project"}], "energy_above_that_mixture_meV_per_atom": -1}, "notes_on_the_results": {"notes": ["The relaxed crystal is itself among the listed phases, one from Alexandria.", "No lower state came from starting with parallel or opposed spins.", "It has no gap, as the valence and conduction bands overlap, by at least 0.43 eV."]}, "run_times": {"relaxation_and_ground_state": ["The learned potential PET-MAD, first guess at the structure, which DFT may not use (6 atoms): 11 s on 4 vCPUs (AMD EPYC).", "r²SCAN single point, 10 runs: from 4 s (6 atoms, 432 k-points, light settings) to 27 s (12 atoms, 256 k-points, spin-polarised, light settings) on 4 vCPUs (AMD EPYC), summing to 1.8 min.", "r²SCAN relaxation (6 atoms, 8×8×8 k-mesh, 5 steps): 12 s on 4 vCPUs (AMD EPYC).", "r²SCAN single point with band energies, 3 runs (6 atoms, 8×8×8 k-mesh): from 9 s (bands at 15 k-points) to 23 s (bands at 298 k-points) on 4 vCPUs (AMD EPYC), summing to 48 s.", "Together these used 12 vCPU-minutes."]}}